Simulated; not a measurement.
{"formula": "ScZrZnIn", "space_group": "Pmmm", "property": "magnetic ground state among collinear orders", "method": {"name": "r²SCAN", "program": "dft", "known_error": "On metals with no moment on V to Ni or in an f shell in our tests, it told rightly whether a magnet has a net moment or is an antiferromagnet in 4 of 7, gave moments to 7 of 18 that have no magnetic order, and made weak magnets' moments several times too large. Its competing phases and elements may have used any of our builds. Put on one zero, their energies agreed within 0.13 meV per atom in nine of ten, but about one magnetic run in fifty ended in another state."}, "notes": ["The moments are spins alone, and a site's is that within a sphere whose radius is about 0.4 of its atom's shortest bond.", "r²SCAN can give a metal moments that are too large, or that the real one lacks, and can choose the wrong order."], "caution": "Some of these results are doubtful; see the notes after them.", "values": {"magnetic_order": "antiferromagnetic", "kind_of_order_is_decided_in_this_method": false, "net_moment_μB_per_formula_unit": 0.0, "site_moments_μB": {"Sc": [0.37, -0.37], "Zr": [0.53, -0.53]}, "list_of_orders": [{"order": "parallel spins", "energy_meV_per_magnetic_atom": 0}, {"order": "the ground state's order (spins opposed in none of the Sc–Zr pairs at 3.11 Å, all of the Sc–Sc pairs at 4.21 Å, all of the Zr–Zr pairs at 4.21 Å and none at 4.40 Å)", "energy_meV_per_magnetic_atom": 0.3}, {"order": "spins opposed in none of the Zr–Zr pairs at 4.21 Å and all at 4.40 Å (no moment on Sc)", "energy_meV_per_magnetic_atom": 7.7}]}, "structure": {"cell": {"a": 4.19, "b": 4.405, "c": 4.411}, "sites": [["Sc", "1a", 0, 0, 0], ["Zr", "1g", 0, 0.5, 0.5], ["Zn", "1f", 0.5, 0.5, 0], ["In", "1d", 0.5, 0, 0.5]], "relaxed_in": "r²SCAN", "starting_structure": "a calculated one from the Alexandria database"}, "ground_state": {"method": "r²SCAN", "program": "dft", "energy_above_hull_meV_per_atom": 48}, "notes_on_the_results": {"notes": ["By their coarse meshes of k-points, the list's energies can be several meV off.", "The magnetic order is undecided, since the lowest states are too close to rank with confidence. One of them has a net moment of 1.1 μB per formula unit, and the values are for another. Spins are parallel out to 3.12 Å, and opposed in all of the Sc–Sc pairs at 4.19 Å and in all of the Zr–Zr pairs at 4.19 Å. The spins form alternating (100) layers, 4.2 Å apart.", "This is the lowest state found from 12 collinear starts. The list's distances and energies, per Sc or Zr atom, are from rougher runs with fewer k-points, on the structure relaxed from parallel spins. With the two compared states relaxed and with the full k-points, this state lies 1.1 meV per Sc or Zr atom below parallel spins. The list leaves out further states, from +16.9 up."]}}